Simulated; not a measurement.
{"step": "Al(iPr-amd)(C2H5)* → Al(iPr-amd)* + C2H5*", "abbreviations": {"iPr-amd": "N,N'-diisopropylacetamidinate, C8H17N2"}, "face": "CoAl(110)", "about": "Part of a network of reactions for the thermal atomic layer deposition of CoAl on itself. The slab was cut from the crystal at rev-vdW-DF2's lattice (a = 2.839 Å), and is 6.2 Å thick, with its lowest 50% of atoms held and Al and Co outermost. It's the face that NiAl and RhAl have lowest in rev-vdW-DF2, and its surface energy is 5% above that of CoAl's own lowest, (210), at the middle of the film's range of chemical potentials. In rev-vdW-DF2's tests of this slab with Cl, CO and an adatom, a finer k-mesh than the energies' moved an energy of adsorption by up to 0.02 eV (0.8%), a wider cell (where the site was the same) by 0.006 eV (0.3%), and more held layers by 0.04 eV (1.9%), where the percentages are of those energies' mean size. The clean slab has no moment in rev-vdW-DF2, but r²SCAN+rVV10 has a magnetic state that is 41 meV an atom lower, which isn't used.", "method": "Plane-wave PAW DFT in our DFT code. rev-vdW-DF2 made the structures and vibrations, from starts that learned potentials proposed, and r²SCAN+rVV10, optB88-vdW and RPBE are single points on those structures. optB88-vdW is close kin to rev-vdW-DF2, so their agreement shows little, and RPBE has no dispersion, so it binds large fragments too weakly. A star marks what is adsorbed. Each fragment is alone in its cell on a clean face, where a film that grows is crowded and rough. Energies are electronic, with no zero-point energy unless they say so. The slab is Al56Co56, with its lowest 56 atoms held, in a cell of 1.60 nm² by 25 Å, with a dipole correction. Its k-mesh is 2×2 shifted for structures and 2×2 shifted for energies, which are extrapolated from a Gaussian smearing of 0.2 eV. Each energy had a search for lower electronic states. rev-vdW-DF2's also tested for a magnet, and the other methods have spin only where it found one. Wavenumbers are with the slab held still, so by the reduced mass the stretch of a bond to one of its atoms is too low, by up to about half where that atom is much the lighter. Reactants and products are each at their lowest found, and apart, from runs that aren't among those timed here. Atoms count as bonded within 1.22 times the sum of their covalent radii plus 0.1 Å, and hollows of different stacking aren't told apart.", "search": "The learned potential PET-MAD began 18 scans and 40 guesses with the bonds half made, and refined the lowest, which it also tried at 24 other places. Another learned potential climbed from 32 copies of the lowest tops. DFT tried 2 of the lowest paths, and a lower one may exist. Moves between sites and conformers are taken to be faster than the step. One calculator jumped between all these structures, which is the likely cause of any warning on its trajectory's energy.", "known_errors": ["Against 15 barriers of small molecules on Ru, Rh, Ir and NiAl, derived from measurements (three are those of functionals that match molecular beams, one of them RPBE), the mean absolute error was 0.41 eV (46% of the mean size) in rev-vdW-DF2, 0.50 (55%) in r²SCAN+rVV10, 0.35 (39%) in optB88-vdW and 0.16 (18%) in RPBE. On average rev-vdW-DF2 put the 7 from the gas 0.56 eV (77%) too low, the 5 splittings on the surface 0.29 eV (31%) too low and the 3 recombinations 0.28 eV (22%) too high. In rev-vdW-DF2, 29 differences between them of over 0.2 eV (0.87 on average) were 58% off, and 86% had the right sign. So rev-vdW-DF2 missed our pass mark (0.2 eV and 25%, with differences under 50% off and 85% right in sign). RPBE met it. Trends between faces are barely tested. No measured case had a halogen, a precursor or a large ligand, or was on Mo or a silicide.", "In all 26 whole reactions that were checked against tabulated enthalpies (of metal halides, carbonyls and RuO₄), all four methods put the way from the gaseous precursor to the film too far uphill, by a mean 1.6 to 1.9 eV a molecule (47% to 57% of the mean size). Their spread doesn't show this error, and how it's shared among the steps is unknown.", "A random 162 steps were searched again on PET-MAD alone, about three times as hard and from another seed. In rev-vdW-DF2 its top was over 0.1 eV lower (about 14% of a typical barrier) in 24, and that much higher in 11. Only 10 of the lower ones were converged saddles that lead to the products, and those were at most 0.5 eV lower.", "As a test of the program alone, VASP made r²SCAN+rVV10 single points on the same structures for 1099 steps of smaller fragments without spin. Its barriers differed from our DFT code's by a mean 0.004 eV (0.6% of their mean size), and by at most 0.03."], "outcome": "The top is a saddle that was converged on DFT's forces, with a negative curvature along its mode. DFT relaxations from its two sides gave the structures before and after it. Those could stop at 0.05 eV/Å, so either may be a shelf and no true minimum.", "top_above_the_reactants_eV": {"r²SCAN+rVV10": -0.08, "optB88-vdW": 0.24, "RPBE": -0.1}, "reaction_energy_eV": {"rev-vdW-DF2": -0.42, "r²SCAN+rVV10": -0.64, "optB88-vdW": -0.25, "RPBE": -0.67, "range": "0.42 eV, 85% of their mean size (0.39 eV without RPBE)", "signs": "agree"}, "rates": {"about": "By transition-state theory, at kT/h over the highest in free energy of the top and the two sides, with no tunnelling, diffusion or count of equivalent paths. Where two fragments meet, a constant is per site, and is to be multiplied by both coverages. The adsorbate's atoms vibrate harmonically on a rigid slab, with imaginary modes and those under 50 cm⁻¹ raised to that, which understates the entropy of what is loosely bound.", "°C": [200, 300, 400], "forward": {"rev-vdW-DF2_zero_point_change_to_the_top_eV": -0.04, "rev-vdW-DF2_prefactor_over_the_top_at_300_°C_per_s": "2.1e+13", "log10_rate_constant_per_s": {"rev-vdW-DF2": [12.8, 12.9, 13.0], "r²SCAN+rVV10": [13.0, 13.1, 13.1], "optB88-vdW": [11.2, 11.6, 11.9], "RPBE": [13.0, 13.1, 13.1], "range": [1.8, 1.5, 1.2], "range_without_RPBE": [1.8, 1.5, 1.2]}}, "backward": {"rev-vdW-DF2_zero_point_change_to_the_top_eV": 0.02, "rev-vdW-DF2_prefactor_over_the_top_at_300_°C_per_s": "1.8e+12", "log10_rate_constant_per_s": {"rev-vdW-DF2": [6.6, 7.6, 8.3], "r²SCAN+rVV10": [4.5, 5.8, 6.8], "optB88-vdW": [6.8, 7.8, 8.5], "RPBE": [4.2, 5.6, 6.6], "range": [2.6, 2.2, 1.9], "range_without_RPBE": [2.3, 2.0, 1.7]}}}, "in_rev-vdW-DF2": {"apart": {"Al(iPr-amd)(C2H5)*": "Al to 1 Al and 1 Co; N to 1 Al", "Al(iPr-amd)*": "Al to 2 Al and 2 Co", "C2H5*": "C to 1 Al and 2 Co"}, "along_the_path": {"before": {"eV_against_the_top_on_the_structures_mesh": -0.06, "parting_Al1–C2_Å": 2.5, "bonded": "Al to 2 Al and 2 Co; C to 1 Co; H to 1 Co"}, "top": {"eV_against_the_top_on_the_structures_mesh": 0.0, "parting_Al1–C2_Å": 3.37, "bonded": "Al to 2 Al and 2 Co; C to 1 Al and 1 Co; H to 1 Co"}, "after": {"eV_against_the_top_on_the_structures_mesh": -0.12, "parting_Al1–C2_Å": 3.61, "bonded": "Al to 2 Al and 2 Co; C to 1 Al and 2 Co; H to 1 Co (×2); C to 1 Co"}}, "at_the_top": {"bonds_to_the_slab_Å": {"Al1–Co(s)": [2.21, 2.95], "Al1–Al(s)": [2.93, 2.95], "C2–Co(s)": [2.13], "C2–Al(s)": [2.35], "H6–Co(s)": [1.74]}, "own_bonds_Å": {"C2–C5": 1.53, "C5–H6": 1.16, "Al1–C13": 2.36, "C9–C13": 1.5, "Al1–N14": 1.93, "C13–N14": 1.34, "N14–C15": 1.46, "C15–C17": 1.53, "C15–C21": 1.53, "Al1–N25": 1.94, "C13–N25": 1.34, "N25–C26": 1.46, "C26–C28": 1.53, "C26–C32": 1.53}, "bader_charge_e": 0.5, "bader_charges_e": {"Al1": 1.88, "C2": -0.4, "C5": -0.04, "C9": 0.02, "C13": 0.97, "N14": -1.38, "C15": 0.37, "C17": 0.02, "C21": 0.02, "N25": -1.36, "C26": 0.39, "C28": 0.01, "C32": 0.02}, "work_function_eV": {"clean": 5.01, "with_it": 3.59}, "d_band_centre_of_the_bonded_atoms_when_clean_eV": -0.72, "largest_move_of_a_slab_atom_Å": 0.24, "wavenumbers_cm-1": "56i 36 40 47 53 64 75 82 83 106 117 127 144 158 176 187 219 230 235 243 248 269 286 287 290 328 376 400 415 429 433 470 509 543 563 666 788 821 865 885 900 902 911 922 923 963 1002 1003 1010 1072 1107 1118 1120 1129 1148 1159 1177 1235 1294 1297 1315 1333 1342 1343 1347 1348 1356 1367 1367 1393 1407 1424 1426 1427 1433 1437 1442 1446 1449 1451 1456 1495 1556 2268 2820 2856 2906 2906 2911 2916 2923 2936 2942 2960 2984 2990 2994 3003 3003 3004 3010 3011 3011 3013 3089", "structure_Å": "Al1 0.00 0.00 1.91; C2 -3.06 -1.41 1.78; H3 -3.67 -0.53 2.10; H4 -2.13 -1.29 2.36; C5 -3.77 -2.67 2.28; H6 -4.48 -3.26 1.57; H7 -3.05 -3.43 2.64; H8 -4.48 -2.44 3.08; C9 -0.31 -0.61 5.71; H10 0.03 -1.60 6.00; H11 -1.35 -0.47 6.03; H12 0.30 0.14 6.24; C13 -0.18 -0.39 4.23; N14 0.41 -1.21 3.35; C15 1.13 -2.46 3.57; H16 1.51 -2.73 2.56; C17 2.37 -2.30 4.45; H18 3.00 -1.48 4.08; H19 2.12 -2.08 5.50; H20 2.97 -3.22 4.43; C21 0.22 -3.61 4.00; H22 -0.61 -3.73 3.29; H23 0.79 -4.56 4.01; H24 -0.20 -3.47 5.01; N25 -0.67 0.69 3.59; C26 -1.39 1.78 4.23; H27 -1.18 1.75 5.32; C28 -0.90 3.12 3.70; H29 0.19 3.23 3.83; H30 -1.40 3.95 4.22; H31 -1.13 3.22 2.62; C32 -2.91 1.63 4.03; H33 -3.27 0.67 4.41; H34 -3.15 1.69 2.95; H35 -3.45 2.44 4.54; Al(s) 0.55 -2.07 -0.08; Al(s) -1.78 1.25 -0.08; Co(s) 0.55 0.42 -0.19; Co(s) -1.86 -1.30 0.02; Al(s) -4.11 -0.34 -0.03; Co(s) -4.07 -2.88 -0.08"}}, "notes": ["Whatever has over nine atoms other than H is in a wider cell than the rest. Each energy is taken against its own cell's clean slab.", "In r²SCAN+rVV10, RPBE the top lies below the reactants or the products, so the barrier is only the rise to the higher of those."], "run_times": ["a search for a fragment's poses with the learned potential PET-MAD (147 atoms): 2,172 s on 16 vCPUs (Intel Xeon).", "a search for a step's saddles with the learned potential PET-MAD (147 atoms): 2,151 s on 16 vCPUs (AMD EPYC).", "rev-vdW-DF2 search for a saddle and its ends in our DFT code, with the learned potential PET-MAD choosing the steps, 2 runs (147 atoms): 645 to 1,196 s each on 16 vCPUs (AMD EPYC).", "rev-vdW-DF2 relaxation of a slab in our DFT code (112 atoms): 90 s on 16 vCPUs (AMD EPYC).", "rev-vdW-DF2 single point on a slab in our DFT code, with a search for lower electronic states, 3 runs (112 to 147 atoms): 39 to 1,144 s each on 16 vCPUs (AMD EPYC).", "r²SCAN+rVV10 single point on a slab in our DFT code, with a search for lower electronic states, 2 runs (112 to 147 atoms): 229 to 278 s each on 16 vCPUs (AMD EPYC, Intel Xeon).", "optB88-vdW single point on a slab in our DFT code, with a search for lower electronic states, 2 runs (112 to 147 atoms): 59 to 185 s each on 16 vCPUs (AMD EPYC, Intel Xeon).", "RPBE single point on a slab in our DFT code, with a search for lower electronic states, 2 runs (112 to 147 atoms): 37 to 38 s each on 16 vCPUs (AMD EPYC).", "searches for saddles and their ends with a learned potential, and not DFT (147 atoms): 30 s on one shared H100.", "rev-vdW-DF2 force constants of an adsorbate by finite differences in our DFT code, 6 runs (147 atoms): 829 to 2,338 s each on 16 vCPUs (AMD EPYC, Intel Xeon)."]}